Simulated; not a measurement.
{"material": "GaN with Ca on 8.33% of the cation sites and Nb on 4.17% of the cation sites, stress-free", "wanted": "its permittivity, stiffness and piezoelectric constants", "series": ["GaN with 4 X on cation sites and 2 Nb on cation sites, in a cell of 48 formula units, stress-free: the element X changes", "GaN with 2n Ca on cation sites and n Nb on cation sites, in a cell of 48 formula units, stress-free: the number n changes", "GaN with 4 Ca on cation sites and 2 X on cation sites, in a cell of 48 formula units, stress-free: the element X changes"], "method": "Plane-wave PAW DFT in our DFT code, at 0 K, in a neutral periodic cell of 48 formula units, Ga42Ca4Nb2N48, with a smooth cutoff centred at 570 eV (510 in HSE06). Structures were searched with the learned potential PET-MAD, and relaxed on the forces of r²SCAN+rVV10. The cations are in one fixed quasi-random arrangement. The cell's a and c are relaxed, and it keeps its hexagonal shape. Values in r²SCAN, PBEsol, LDA and HSE06 are each relaxed again in that functional, on its own lattice. Gaps are between the last filled and the first empty level on four k-points that include Γ, after a search for lower electronic states. Optical permittivities and Born charges are by perturbation theory, on k-points that our DFT code refines. The ions' harmonic response, the stiffness and the Berry phases are by finite differences on a shifted 2×2×2 k-mesh, and in HSE06 on those four points.", "definitions": "Permittivities are relative and at fixed strain, stiffnesses are at fixed field, and piezoelectric constants are the proper ones. All are those of one domain, with no part from moving walls, hopping defects or a change of phase. Axis 3 is c, from a cation to the anion that it bonds along c, and the tensors are averaged about it. d33f = e33/C33 and e31f = e31 − e33·C13/C33 are a clamped film's, kt² = e33²/(e33² + ε₀·ε33·C33), and the sound speed is the longitudinal one at open circuit. The effective polar frequency is that at which one vibration with all the Born charges' strength would give the ions' part of the permittivity. The shifts are means along axis 3, for a field or a strain along it, and linearity is tested only there. Coordinations are Hoppe's effective ones.", "known_errors": ["Mean errors of r²SCAN+rVV10 against measurements at room temperature, with marks that were set beforehand: undoped wurtzites' stiffness, 5% on 15 values (mark 10%); undoped wurtzites' piezoelectric constants, 17% on 6 values (mark 20%); undoped wurtzites' static permittivity, 8% on 5 values (mark 15%); d33 in wurtzite alloys other than AlScN, 57% on 4 values (mark 30%), which misses; their gain in d33, 37% on 6 changes with doping (mark 50%); wurtzites' optical permittivity, 12% on 11 values (mark 10%) and 37% on 5 changes with doping (mark 50%), which misses.", "For GaN alone, the sizes were off by these amounts: static permittivity +0 to +1% (2 values); stiffness −2 to +5% (5 values); optical permittivity +1% (1 value).", "Most alloys' measured values are films' or resonators', and laboratories differ by up to about half, so that error may not all be the method's. Strained films, GaN's piezoelectric constants and hosts other than AlN, GaN and ZnO weren't checked against measurements.", "Against denser k-meshes, in three alloys, the semilocal permittivities, stiffnesses and e33 moved by 0.2% at most, and the shears' e by under 2%.", "In 8 polar cells VASP, along our DFT code's patterns of shifts, differed on average by 12.6% in the ions' part of ε33, 1.2% in e33 and 0.3% in C33.", "In 12 nitride alloys, the standard deviation between two or three quasi-random arrangements was 0 to 8% in e33, 1 to 12% in d33f and 0 to 5% in ε33."], "phases": {"wurtzite": {"static_permittivity_33": {"r²SCAN+rVV10": 11.61, "r²SCAN": 11.7, "PBEsol": 12.34, "LDA": 11.87, "HSE06": 11.3}, "static_permittivity_11": {"r²SCAN+rVV10": 10.38, "r²SCAN": 10.46, "PBEsol": 11.02, "LDA": 10.62, "HSE06": 10.06}, "optical_permittivity_33": {"r²SCAN+rVV10": 5.82, "r²SCAN": 5.81, "PBEsol": 6.37, "LDA": 6.19, "HSE06": 5.41}, "optical_permittivity_11": {"r²SCAN+rVV10": 5.66, "r²SCAN": 5.64, "PBEsol": 6.17, "LDA": 6.01, "HSE06": 5.28}, "e33_C_per_m2": {"r²SCAN+rVV10": 1.01, "r²SCAN": 0.94, "PBEsol": 0.97, "LDA": 1.05, "HSE06": 0.96}, "e31_C_per_m2": {"r²SCAN+rVV10": -0.44, "r²SCAN": -0.4, "PBEsol": -0.42, "LDA": -0.47, "HSE06": -0.4}, "e15_C_per_m2": {"r²SCAN+rVV10": -0.3, "r²SCAN": -0.27, "PBEsol": -0.28, "LDA": -0.32, "HSE06": -0.27}, "d33_pm_per_V": {"r²SCAN+rVV10": 4.8, "r²SCAN": 4.4, "PBEsol": 4.9, "LDA": 5.1, "HSE06": 4.4}, "d31_pm_per_V": {"r²SCAN+rVV10": -2.2, "r²SCAN": -2.0, "PBEsol": -2.3, "LDA": -2.4, "HSE06": -2.0}, "d15_pm_per_V": {"r²SCAN+rVV10": -3.7, "r²SCAN": -3.3, "PBEsol": -3.7, "LDA": -3.9, "HSE06": -3.2}, "d33f_pm_per_V": {"r²SCAN+rVV10": 3.25, "r²SCAN": 3.04, "PBEsol": 3.3, "LDA": 3.36, "HSE06": 3.07}, "e31f_C_per_m2": {"r²SCAN+rVV10": -0.8, "r²SCAN": -0.72, "PBEsol": -0.77, "LDA": -0.85, "HSE06": -0.73}, "thickness_coupling_kt2_percent": {"r²SCAN+rVV10": 3.1, "r²SCAN": 2.7, "PBEsol": 2.9, "LDA": 3.3, "HSE06": 2.9}, "C33_GPa": {"r²SCAN+rVV10": 311, "r²SCAN": 309, "PBEsol": 295, "LDA": 314, "HSE06": 313}, "C11_GPa": {"r²SCAN+rVV10": 307, "r²SCAN": 304, "PBEsol": 290, "LDA": 309, "HSE06": 311}, "C12_GPa": {"r²SCAN+rVV10": 130, "r²SCAN": 126, "PBEsol": 123, "LDA": 133, "HSE06": 127}, "C13_GPa": {"r²SCAN+rVV10": 110, "r²SCAN": 106, "PBEsol": 104, "LDA": 113, "HSE06": 107}, "C44_GPa": {"r²SCAN+rVV10": 81, "r²SCAN": 82, "PBEsol": 77, "LDA": 80, "HSE06": 85}, "sound_speed_along_c_km_per_s": {"r²SCAN+rVV10": 7.47, "r²SCAN": 7.45, "PBEsol": 7.28, "LDA": 7.42, "HSE06": 7.5}, "gap_eV": {"r²SCAN+rVV10": 1.94, "r²SCAN": 1.94, "PBEsol": 1.52, "LDA": 1.7, "HSE06": 2.84}, "lattice_constants_A": {"r²SCAN+rVV10": [3.24, 5.221], "r²SCAN": [3.247, 5.233], "PBEsol": [3.244, 5.23], "LDA": [3.213, 5.183], "HSE06": [3.248, 5.226]}, "what_explains_them_in_r²SCAN+rVV10": {"c_over_a": 1.611, "mean_u": 0.3792, "least_and_most_buckling_of_a_column_A": [0.47, 0.7], "volume_per_cation_site_A3": 23.73, "density_g_per_cm3": 5.753, "by_element": {"Ga": {"coordination": 3.9, "bond_A": 1.951, "bader_charge_e": 1.65, "born_charge_11_33_e": [2.68, 2.79], "shift_against_N_pm_per_MV_per_cm": 0.25, "shift_against_N_pm_per_percent_of_strain": 0.74}, "Ca": {"coordination": 4.0, "bond_A": 2.251, "bader_charge_e": 1.45, "born_charge_11_33_e": [2.22, 2.33], "shift_against_N_pm_per_MV_per_cm": 0.39, "shift_against_N_pm_per_percent_of_strain": 3.54}, "Nb": {"coordination": 3.8, "bond_A": 1.943, "bader_charge_e": 2.35, "born_charge_11_33_e": [3.8, 4.37], "shift_against_N_pm_per_MV_per_cm": 0.26, "shift_against_N_pm_per_percent_of_strain": 1.48}, "N": {"coordination": 3.8, "bond_A": 1.958, "bader_charge_e": -1.67, "born_charge_11_33_e": [-2.69, -2.82]}}, "largest_shear_stress_that_the_held_shape_leaves_GPa": 0.3, "effective_polar_frequency_11_33_per_cm": [528, 500], "ions'_part_of_the_permittivity_33": {"linear": 5.79, "between fields of ±1 MV/cm": 5.79}, "with_the_ions_clamped": {"e33_C_per_m2": -0.87, "C33_GPa": 412}, "ions'_part_of_e33_C_per_m2": {"linear": 1.88, "between strains of ±0.5%": 1.88}}}}, "changes": {"from": "GaN, stress-free", "the wurtzite phase's static permittivity along c": {"r²SCAN+rVV10": 1.07, "r²SCAN": 1.07, "PBEsol": 1.15, "LDA": 1.17, "HSE06": 1.02, "methods_agree_on_the_sign": "yes"}, "the wurtzite phase's e33, in C/m²": {"r²SCAN+rVV10": 0.22, "r²SCAN": 0.21, "PBEsol": 0.22, "LDA": 0.24, "HSE06": 0.19, "methods_agree_on_the_sign": "yes"}, "the wurtzite phase's d33 with its plane clamped, in pm/V": {"r²SCAN+rVV10": 1.29, "r²SCAN": 1.22, "PBEsol": 1.34, "LDA": 1.38, "HSE06": 1.15, "methods_agree_on_the_sign": "yes"}, "the wurtzite phase's thickness coupling kt², in %": {"r²SCAN+rVV10": 1.5, "r²SCAN": 1.3, "PBEsol": 1.4, "LDA": 1.6, "HSE06": 1.3, "methods_agree_on_the_sign": "yes"}, "the wurtzite phase's C33, in GPa": {"r²SCAN+rVV10": -93, "r²SCAN": -90, "PBEsol": -87, "LDA": -95, "HSE06": -88, "methods_agree_on_the_sign": "yes"}}, "r²SCAN+rVV10_structure_of_the_wurtzite_phase": {"cell_A": [[9.72, 0.0, 0.0], [0.0, 11.224, 0.0], [0.0, 0.0, 10.442]], "fractional_positions": {"Ga": "0.9994 0.0023 0.0013; 0.1658 0.2485 0.9991; 0.0006 0.1617 0.2497; 0.1597 0.4142 0.2487; 0.9971 0.9993 0.4995; 0.1609 0.2519 0.4957; 0.0005 0.1672 0.7487; 0.1581 0.4131 0.7556; 0.0026 0.5023 0.9984; 0.1601 0.7534 0.0044; 0.0085 0.6659 0.2521; 0.1651 0.9176 0.2508; 0.9944 0.4966 0.5053; 0.1604 0.7550 0.4944; 0.9950 0.6645 0.7497; 0.1619 0.9221 0.7568; 0.3329 0.0018 0.0012; 0.5022 0.2487 0.0031; 0.3320 0.1739 0.2474; 0.5010 0.4105 0.2534; 0.5068 0.2445 0.4939; 0.3335 0.1605 0.7520; 0.3326 0.4950 0.0126; 0.5019 0.7538 0.9983; 0.3278 0.6702 0.2525; 0.5011 0.9222 0.2502; 0.5014 0.7561 0.4974; 0.5021 0.9224 0.7543; 0.6686 0.0010 0.0001; 0.8334 0.2436 0.9974; 0.6701 0.1596 0.2494; 0.6739 0.9975 0.4998; 0.8340 0.2478 0.5032; 0.6666 0.1598 0.7474; 0.8342 0.4158 0.7507; 0.6644 0.5010 0.9944; 0.8363 0.7530 0.9959; 0.8366 0.9221 0.2516; 0.6757 0.4947 0.5080; 0.8393 0.7524 0.5010; 0.6749 0.6693 0.7503; 0.8365 0.9179 0.7509", "Ca": "0.3356 0.0064 0.4956; 0.4964 0.4077 0.7454; 0.3292 0.4952 0.4825; 0.8358 0.4105 0.2476", "Nb": "0.3280 0.6756 0.7521; 0.6648 0.6740 0.2497", "N": "0.0019 0.9967 0.1869; 0.1629 0.2492 0.1843; 0.9976 0.1622 0.4392; 0.1350 0.4071 0.4290; 0.9997 0.0013 0.6894; 0.1685 0.2503 0.6885; 0.0021 0.1655 0.9353; 0.1683 0.4159 0.9415; 0.0194 0.5136 0.1779; 0.1679 0.7533 0.1882; 0.9982 0.6630 0.4406; 0.1447 0.9108 0.4321; 0.0004 0.4999 0.6954; 0.1585 0.7546 0.6899; 0.9995 0.6692 0.9365; 0.1646 0.9168 0.9445; 0.3334 0.0025 0.1927; 0.5058 0.2470 0.1891; 0.3316 0.1963 0.4268; 0.5292 0.4067 0.4357; 0.3303 0.9932 0.7120; 0.4996 0.2194 0.6766; 0.3342 0.1681 0.9418; 0.4984 0.4171 0.9609; 0.3337 0.4997 0.2032; 0.4950 0.7534 0.1862; 0.3328 0.6913 0.4357; 0.5262 0.9092 0.4304; 0.3073 0.5205 0.7024; 0.5041 0.7507 0.6888; 0.3318 0.6670 0.9438; 0.5013 0.9171 0.9427; 0.6677 0.9943 0.1859; 0.8345 0.2231 0.1785; 0.6733 0.1598 0.4368; 0.8345 0.4127 0.4616; 0.6708 0.9934 0.6893; 0.8324 0.2475 0.6934; 0.6650 0.1646 0.9355; 0.8330 0.4160 0.9445; 0.6477 0.5195 0.1845; 0.8368 0.7511 0.1879; 0.6696 0.6642 0.4377; 0.8355 0.9141 0.4382; 0.6835 0.5117 0.6911; 0.8367 0.7536 0.6883; 0.6677 0.6705 0.9400; 0.8347 0.9176 0.9391"}}, "run_times": ["one phase's search with PET-MAD, and its r²SCAN+rVV10 relaxations in our DFT code, 2 runs (96 atoms): 178 to 372 s each on 8 vCPUs (AMD EPYC, Intel Xeon).", "r²SCAN+rVV10 relaxations and responses to fields and strains, for 1 phase, in our DFT code (96 atoms): 5,697 s on 16 vCPUs (Intel Xeon Platinum 8488C).", "the phases relaxed again in r²SCAN, in our DFT code, with steps from PET-MAD (96 atoms): 186 s on 8 vCPUs (Intel Xeon).", "r²SCAN relaxations and responses to fields and strains, for 1 phase, in our DFT code (96 atoms): 3,293 s on 16 vCPUs (Intel Xeon).", "the phases relaxed again in PBEsol, in our DFT code, with steps from PET-MAD (96 atoms): 167 s on 8 vCPUs (Intel Xeon).", "PBEsol relaxations and responses to fields and strains, for 1 phase, in our DFT code (96 atoms): 1,744 s on 16 vCPUs (AMD EPYC).", "the phases relaxed again in LDA, in our DFT code, with steps from PET-MAD (96 atoms): 55 s on 8 vCPUs (AMD EPYC).", "LDA relaxations and responses to fields and strains, for 1 phase, in our DFT code (96 atoms): 4,650 s on 16 vCPUs (Intel Xeon).", "HSE06 relaxations and responses to fields and strains, for 1 phase, in our DFT code (96 atoms): 210 s on one H100."]}